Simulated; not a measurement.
{"material": "Cd(0001) on PbO(001) (litharge structure)", "family": "metal films on oxides and halides", "design": {"metal": "Cd(0001)", "substrate": "PbO(001)"}, "interface": "Cd(0001) on PbO(001) (litharge structure)", "metal_structure": "hcp", "model": "A clean film on a clean face, at 0 K. It is strained to a common cell with at least six of its atoms to a layer, and never to a smaller one or a multiple of that, even where the two lattices match, so it usually meets the face at many different sites. The work of adhesion is the work to part them, or twice the metal's surface energy if that is less. The contact angle follows from it by the Young–Dupré equation.", "method": "r²SCAN+rVV10 with PAW, in the DFT code. The learned potential PET-MAD searched for the face's reconstruction and the film's placing, and DFT relaxed the lowest that it found, with the ceramic's lower half held and the film's outer layers rigid. There is no dipole correction. Each material's crystal, the ceramic's surface energy and the metal's were calculated once beforehand, and aren't among this design's timed runs. The crystals are from the DFT code, and a surface energy whose method isn't given above is from the DFT code.", "check_against_measurements": {"summary": "The work of adhesion was compared with published wetting, mostly read at second hand (Harding 1970, Ogino 1973, Li 1992, Gladkikh 2015, and others). Nearly all is of liquid drops, whose works were divided by 0.78, the median ratio of the liquids' measured tensions to the calculated surface energies. On 46 pairs, changes were 0.73 J/m² off, against 0.84 for predicting none, but changes of substrate alone were no better than predicting none, and Fe, Co and Ni on silica came out about 1 J/m² too low. So the least change is supported only for a change of metal. A single contact angle, fitted to all pairs, does better, at 0.60. Pairs that reacted in the laboratory were left out, though some are allowed here, such as Ti on MgO. The angle was not scored, and the height and the barrier are unchecked. Three pairs that were found later, on Y₂O₃ and BaTiO₃, were missed by 0.4 to 0.6 J/m², and leave those figures nearly as they are. Only 16 of the listed crystals were compared, so the rest are unchecked, as are films of Sb, Bi and compounds.", "properties": {"work of adhesion": {"bar": "missed, with an error in a change of 0.73 J/m² where at most 0.45 was allowed, and 73% of signs right where 80% were needed", "least_change_taken_as_resolved": "0.8 J/m²"}}, "failed": {"a work of adhesion's change between two substrates": "an error in a change of 0.68 J/m², against a bar of 0.45 and 0.60 for predicting no change"}}, "warnings": ["A barrier below about 1 eV may be no barrier at all, since r²SCAN's Fermi level stops near its own conduction edge, which lies up to 0.8 eV below HSE06's.", "There is no spin–orbit coupling, which weakens the bonds of metallic bismuth, and lowers the conduction edge of a compound of lead or bismuth."], "work_of_adhesion_J_per_m2": 0.36, "work_to_part_J_per_m2": 0.36, "work_to_part_before_sides_relax_J_per_m2": 0.37, "work_to_part_by_PET_MAD_J_per_m2": 0.16, "given_back_as_sides_relax_J_per_m2": {"film": 0.01, "ceramic": 0.0}, "contact_angle_degrees": 102, "metal_surface_energy_J_per_m2": 0.46, "ceramic_surface_energy_mean_of_both_faces_J_per_m2": 0.19, "first_layer_above_highest_ceramic_atom_angstrom": 3.45, "first_layer_to_nearest_ceramic_atom": {"Cd–Pb": {"least_angstrom": 3.29, "mean_angstrom": 3.82, "film_atoms": 15, "film_atoms_near_the_least": 4, "near_means_within_angstrom": 0.35}, "Cd–O": {"least_angstrom": 4.71, "mean_angstrom": 4.81, "film_atoms": 15, "film_atoms_near_the_least": 15, "near_means_within_angstrom": 0.35}}, "in_the_top_angstrom_of_a_cell_of_the_bare_face": "1 Pb", "area_angstrom2": 110.8, "film_principal_strains": [0.0029, -0.0349], "angle_as_laid_between_film_shortest_in_plane_bond_and_face_shortest_repeat_degrees": 5.2, "k_mesh": [3, 2, 1], "electron_barrier_with_HSE06_edges_eV": 0.73, "ceramic_HSE06_gap_on_its_mesh_eV": 1.89, "barrier_range_over_the_middle_atoms_eV": 0.04, "barrier_definition": "The bulk's HSE06 conduction edge, lined up on the electrostatic potential at the slab's middle atoms, less the slab's r²SCAN+rVV10 Fermi level. The range is the span of those atoms' line-ups. That span is between single sites of a thin, relaxed slab, and isn't the mean's error. In 173 test designs the innermost atoms alone moved the mean by at most about 0.25 eV.", "crystals": ["PbO is indexed in P4/nmm, with a = 3.979 Å, c = 5.008 Å, as DFT relaxed it. It started from the Crystallography Open Database's entry 9012701, which PET-MAD relaxed first."], "structure_relaxed_by_PET_MAD": {"cell_angstrom": [[3.979, 7.958, 0.0], [-11.937, 3.979, 0.0], [0.0, 0.0, 31.09]], "elements": ["Pb", "Pb", "Pb", "Pb", "Pb", "Pb", "Pb", "O", "O", "O", "O", "O", "O", "O", "O", "O", "O", "O", "O", "O", "O", "Pb", "Pb", "Pb", "Pb", "Pb", "Pb", "Pb", "Pb", "Pb", "Pb", "Pb", "Pb", "Pb", "Pb", "O", "O", "O", "O", "O", "O", "O", "O", "O", "O", "O", "O", "O", "O", "Pb", "Pb", "Pb", "Pb", "Pb", "Pb", "Pb", "Cd", "Cd", "Cd", "Cd", "Cd", "Cd", "Cd", "Cd", "Cd", "Cd", "Cd", "Cd", "Cd", "Cd", "Cd", "Cd", "Cd", "Cd", "Cd", "Cd", "Cd", "Cd", "Cd", "Cd", "Cd", "Cd", "Cd", "Cd", "Cd", "Cd", "Cd", "Cd", "Cd", "Cd", "Cd", "Cd", "Cd", "Cd", "Cd", "Cd", "Cd", "Cd", "Cd", "Cd", "Cd", "Cd", "Cd", "Cd", "Cd", "Cd", "Cd", "Cd", "Cd", "Cd", "Cd", "Cd", "Cd", "Cd", "Cd", "Cd"], "positions_angstrom": [[-7.959, 5.969, 5.5], [-7.959, 9.948, 5.5], [-3.98, 5.969, 5.5], [-3.98, 9.948, 5.5], [-0.001, 1.99, 5.5], [-0.001, 5.969, 5.5], [-3.98, 1.99, 5.5], [-7.96, 3.981, 6.695], [-7.96, 7.96, 6.695], [-3.981, 3.981, 6.695], [-3.981, 7.96, 6.695], [-0.002, 0.002, 6.695], [-0.002, 3.981, 6.695], [-0.002, 7.96, 6.695], [-5.97, 5.97, 6.697], [-5.97, 9.948, 6.697], [-1.992, 5.97, 6.697], [-5.97, 1.991, 6.697], [-9.949, 5.97, 6.697], [1.987, 5.97, 6.697], [-1.992, 1.991, 6.697], [-5.968, 3.979, 7.889], [-5.968, 7.958, 7.889], [-1.99, 3.979, 7.889], [-1.99, 7.958, 7.889], [-9.947, 3.979, 7.889], [1.989, 3.979, 7.889], [1.989, 7.958, 7.889], [-7.963, 5.953, 10.961], [-7.948, 9.914, 10.94], [-3.979, 5.956, 10.97], [-3.984, 9.917, 10.964], [0.009, 1.988, 10.941], [0.004, 5.985, 10.951], [-3.971, 1.979, 10.977], [-7.98, 3.961, 12.147], [-7.967, 7.938, 12.16], [-3.964, 3.967, 12.174], [-3.986, 7.937, 12.165], [0.014, -0.019, 12.104], [0.006, 3.992, 12.121], [0.019, 7.959, 12.184], [-5.978, 5.942, 12.148], [-5.976, 9.913, 12.16], [-1.983, 5.972, 12.152], [-1.994, 9.932, 12.148], [-9.962, 5.963, 12.163], [2.0, 5.964, 12.128], [-1.963, 1.983, 12.16], [-5.978, 3.96, 13.345], [-5.976, 7.926, 13.358], [-1.965, 3.981, 13.331], [-1.993, 7.948, 13.36], [-9.961, 3.954, 13.317], [-9.957, 7.964, 13.328], [2.025, 7.94, 13.327], [-10.495, 8.714, 16.584], [-9.189, 11.411, 16.57], [-12.073, 11.087, 17.085], [-15.001, 10.863, 16.862], [-7.84, 14.036, 17.089], [-10.76, 13.775, 17.091], [-13.664, 13.509, 16.863], [-16.593, 13.279, 17.038], [-19.53, 13.024, 17.034], [-9.434, 16.411, 16.578], [-12.343, 16.178, 16.95], [-15.268, 15.911, 16.805], [-18.194, 15.653, 16.536], [-13.946, 18.593, 16.732], [-16.849, 18.297, 17.04], [-9.072, 9.745, 19.85], [-7.743, 12.386, 19.92], [-10.654, 12.122, 19.91], [-13.587, 11.86, 19.869], [-6.411, 15.054, 19.869], [-9.33, 14.79, 19.883], [-12.253, 14.515, 19.967], [-15.166, 14.253, 19.929], [-18.086, 13.994, 19.849], [-11.985, 9.47, 19.919], [-10.924, 17.168, 19.887], [-13.845, 16.901, 19.807], [-16.763, 16.631, 19.885], [-16.502, 11.59, 19.902], [-15.431, 19.287, 19.941], [-10.514, 8.751, 22.804], [-9.188, 11.404, 22.804], [-12.106, 11.138, 22.804], [-15.023, 10.873, 22.804], [-7.861, 14.056, 22.804], [-10.779, 13.791, 22.804], [-13.697, 13.526, 22.804], [-16.615, 13.26, 22.804], [-19.533, 12.995, 22.804], [-9.453, 16.444, 22.804], [-12.371, 16.178, 22.804], [-15.289, 15.913, 22.804], [-18.206, 15.648, 22.804], [-13.962, 18.566, 22.804], [-16.88, 18.3, 22.804], [-9.099, 9.724, 25.59], [-7.773, 12.376, 25.59], [-10.691, 12.111, 25.59], [-13.609, 11.846, 25.59], [-6.447, 15.029, 25.59], [-9.365, 14.764, 25.59], [-12.282, 14.498, 25.59], [-15.2, 14.233, 25.59], [-18.118, 13.968, 25.59], [-12.017, 9.458, 25.59], [-10.956, 17.151, 25.59], [-13.874, 16.886, 25.59], [-16.792, 16.62, 25.59], [-16.526, 11.58, 25.59], [-15.466, 19.273, 25.59]]}, "structure_relaxed_by_DFT": {"cell_angstrom": [[3.979, 7.958, 0.0], [-11.937, 3.979, 0.0], [0.0, 0.0, 31.09]], "elements": ["Pb", "Pb", "Pb", "Pb", "Pb", "Pb", "Pb", "O", "O", "O", "O", "O", "O", "O", "O", "O", "O", "O", "O", "O", "O", "Pb", "Pb", "Pb", "Pb", "Pb", "Pb", "Pb", "Pb", "Pb", "Pb", "Pb", "Pb", "Pb", "Pb", "O", "O", "O", "O", "O", "O", "O", "O", "O", "O", "O", "O", "O", "O", "Pb", "Pb", "Pb", "Pb", "Pb", "Pb", "Pb", "Cd", "Cd", "Cd", "Cd", "Cd", "Cd", "Cd", "Cd", "Cd", "Cd", "Cd", "Cd", "Cd", "Cd", "Cd", "Cd", "Cd", "Cd", "Cd", "Cd", "Cd", "Cd", "Cd", "Cd", "Cd", "Cd", "Cd", "Cd", "Cd", "Cd", "Cd", "Cd", "Cd", "Cd", "Cd", "Cd", "Cd", "Cd", "Cd", "Cd", "Cd", "Cd", "Cd", "Cd", "Cd", "Cd", "Cd", "Cd", "Cd", "Cd", "Cd", "Cd", "Cd", "Cd", "Cd", "Cd", "Cd", "Cd", "Cd", "Cd"], "positions_angstrom": [[-7.959, 5.969, 5.5], [-7.959, 9.948, 5.5], [-3.98, 5.969, 5.5], [-3.98, 9.948, 5.5], [-0.001, 1.99, 5.5], [-0.001, 5.969, 5.5], [-3.98, 1.99, 5.5], [-7.96, 3.981, 6.695], [-7.96, 7.96, 6.695], [-3.981, 3.981, 6.695], [-3.981, 7.96, 6.695], [-0.002, 0.002, 6.695], [-0.002, 3.981, 6.695], [-0.002, 7.96, 6.695], [-5.97, 5.97, 6.697], [-5.97, 9.948, 6.697], [-1.992, 5.97, 6.697], [-5.97, 1.991, 6.697], [-9.949, 5.97, 6.697], [1.987, 5.97, 6.697], [-1.992, 1.991, 6.697], [-5.968, 3.979, 7.889], [-5.968, 7.958, 7.889], [-1.99, 3.979, 7.889], [-1.99, 7.958, 7.889], [-9.947, 3.979, 7.889], [1.989, 3.979, 7.889], [1.989, 7.958, 7.889], [-7.973, 5.961, 10.578], [-7.955, 9.932, 10.553], [-3.979, 5.962, 10.576], [-3.984, 9.941, 10.571], [0.004, 1.998, 10.563], [0.004, 5.995, 10.56], [-3.965, 2.0, 10.593], [-7.983, 3.973, 11.765], [-7.97, 7.95, 11.76], [-3.963, 3.982, 11.79], [-3.985, 7.952, 11.754], [0.009, -0.009, 11.72], [0.007, 4.0, 11.727], [0.016, 7.972, 11.779], [-5.978, 5.954, 11.748], [-5.976, 9.93, 11.755], [-1.981, 5.983, 11.75], [-1.992, 9.954, 11.752], [-9.963, 5.97, 11.78], [1.996, 5.977, 11.734], [-1.964, 1.999, 11.779], [-5.98, 3.977, 12.955], [-5.975, 7.944, 12.947], [-1.961, 4.001, 12.944], [-1.993, 7.964, 12.951], [-9.967, 3.963, 12.932], [-9.958, 7.977, 12.939], [2.017, 7.952, 12.941], [-10.496, 8.726, 16.306], [-9.17, 11.39, 16.314], [-12.084, 11.11, 16.481], [-15.001, 10.855, 16.442], [-7.84, 14.036, 16.476], [-10.764, 13.771, 16.486], [-13.673, 13.508, 16.457], [-16.589, 13.254, 16.464], [-19.512, 12.989, 16.461], [-9.437, 16.418, 16.259], [-12.348, 16.163, 16.475], [-15.264, 15.9, 16.429], [-18.182, 15.638, 16.204], [-13.937, 18.559, 16.415], [-16.851, 18.286, 16.473], [-9.082, 9.727, 19.304], [-7.753, 12.374, 19.327], [-10.663, 12.111, 19.312], [-13.589, 11.847, 19.295], [-6.427, 15.037, 19.288], [-9.341, 14.773, 19.297], [-12.26, 14.5, 19.365], [-15.184, 14.236, 19.344], [-18.103, 13.975, 19.284], [-11.995, 9.458, 19.336], [-10.931, 17.152, 19.321], [-13.858, 16.885, 19.299], [-16.782, 16.618, 19.311], [-16.512, 11.581, 19.337], [-15.448, 19.275, 19.352], [-10.521, 8.752, 22.132], [-9.194, 11.405, 22.132], [-12.112, 11.14, 22.132], [-15.03, 10.874, 22.132], [-7.868, 14.057, 22.132], [-10.786, 13.792, 22.132], [-13.704, 13.527, 22.132], [-16.622, 13.262, 22.132], [-19.539, 12.996, 22.132], [-9.46, 16.445, 22.132], [-12.377, 16.18, 22.132], [-15.295, 15.914, 22.132], [-18.213, 15.649, 22.132], [-13.969, 18.567, 22.132], [-16.887, 18.302, 22.132], [-9.106, 9.725, 24.917], [-7.78, 12.378, 24.917], [-10.698, 12.112, 24.917], [-13.615, 11.847, 24.917], [-6.453, 15.03, 24.917], [-9.371, 14.765, 24.917], [-12.289, 14.5, 24.917], [-15.207, 14.234, 24.917], [-18.125, 13.969, 24.917], [-12.024, 9.46, 24.917], [-10.963, 17.152, 24.917], [-13.881, 16.887, 24.917], [-16.798, 16.622, 24.917], [-16.533, 11.582, 24.917], [-15.472, 19.274, 24.917]]}, "run_times": ["search of a film's placings with PET-MAD (116 atoms): 56 s on 16 vCPUs (AMD EPYC).", "r²SCAN+rVV10 relaxation of a slab, 5 runs (56 to 116 atoms): 34 to 386 s each on 16 vCPUs (AMD EPYC, Intel Xeon).", "r²SCAN+rVV10 relaxation of a joined cell (116 atoms): 866 s on 16 vCPUs (AMD EPYC).", "r²SCAN+rVV10 relaxation of a bare slab, 2 runs (56 atoms): 58 to 98 s each on 16 vCPUs (Intel Xeon).", "r²SCAN+rVV10 relaxation of a bare film in the DFT code, 2 runs (60 atoms): 165 to 235 s each on 16 vCPUs (AMD EPYC, Intel Xeon).", "r²SCAN+rVV10 single point of a crystal (4 atoms): 4 s on 16 vCPUs (AMD EPYC).", "HSE06 single point of a crystal (4 atoms): 8 s on 16 vCPUs (AMD EPYC).", "r²SCAN+rVV10 single point of a joined cell (116 atoms): 110 s on 16 vCPUs (AMD EPYC)."]}